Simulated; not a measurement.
{"formula": "Cu3VTe3Se", "space_group": "R3m", "property": "electronic permittivity and Born charges", "method": {"name": "HSE06 perturbation theory, with the ions held, on the structure from r²SCAN", "program": "dft", "known_error": "In our tests of HSE06 on 19 crystals without moments, the electronic permittivity was typically 2% from the measured one, and at worst 35% too low."}, "notes": ["The indices and the reflectance, at normal incidence, hold well below the gap and above the vibrations, and the polarisability is by Clausius and Mossotti's relation. A single permittivity is a mean over directions, and the single index and the reflectance follow from the mean electronic permittivity. The principal indices are listed lowest first, and the birefringence is their spread.", "Tensors have x along a and y in the plane of a and b, and a Born tensor is that of the atom at its site's listed position, with a row for each direction of the field.", "The structure's stability wasn't tested in HSE06.", "The values leave out spin–orbit coupling.", "The remaining notes are on the crystal's structure and ground state.", "r²SCAN puts Cu's and Ag's filled d levels too high, so such a compound's gap is typically 0.6 to 1.1 eV too narrow, and can close."], "caution": "Some of these results are doubtful; see the notes after them.", "values": {"electronic_permittivity": 8.27, "refractive_index": 2.88, "principal_refractive_indices": [2.793, 2.916, 2.916], "birefringence": 0.123, "reflectance_below_the_gap": 0.234, "electronic_polarisability_Å3_per_formula_unit": 33.5, "electronic_permittivity_tensor": [[8.5, 0, 0], [0, 8.5, 0], [0, 0, 7.8]], "born_charges_e": [{"site": "Cu", "mean": 0.17, "tensor": [[0.18, -0.04, -0.07], [-0.04, 0.13, 0.04], [-0.07, 0.04, 0.21]]}, {"site": "V", "mean": 1.2, "tensor": [[1.22, 0, 0], [0, 1.22, 0], [0, 0, 1.16]]}, {"site": "Te", "mean": -0.36, "tensor": [[-1.11, 0.87, -0.63], [0.87, -0.1, 0.36], [-0.54, 0.31, 0.12]]}, {"site": "Se", "mean": -0.63, "tensor": [[0.12, 0, 0], [0, 0.12, 0], [0, 0, -2.15]]}]}, "structure": {"cell": {"a": 8.174, "c": 10.265}, "sites": [["Cu", "9b", 0.1638, 0.8362, 0], ["V", "3a", 0, 0, 0.1662], ["Te", "9b", 0.1704, 0.8296, 0.2496], ["Se", "3a", 0, 0, 0.9379]], "relaxed_in": "r²SCAN", "starting_structure": "a calculated one from the Materials Project"}, "ground_state": {"method": "r²SCAN", "program": "dft", "energy_above_hull_meV_per_atom": 2, "magnetic_order": "none"}, "notes_on_the_results": {"notes": ["Those differ slightly, which adds to the error of any difference between the runs, and can by itself fail a check.", "The field's first k-mesh was too coarse, so HSE06's response is from a finer one.", "Where the gap without exact exchange is narrow or closed, as it is here, HSE06's electronic permittivity can be far off."]}, "run_times": {"this_property": ["HSE06 single point (8 atoms, 54 k-points): 24 s on 16 vCPUs (AMD EPYC).", "HSE06 DFPT permittivity and Born charges with their ground state (8 atoms, 54 k-points, 96-point k-mesh for the field's response in a reduced basis, 2×2×2 k-mesh for the exact exchange in that response): 23 min on 32 vCPUs (Intel Xeon).", "HSE06 DFPT permittivity and Born charges with their ground state (8 atoms, 175 k-points, further k-points of its own for the field's response): 2.5 min on 32 vCPUs (AMD EPYC).", "Together these used 14 vCPU-hours."]}}